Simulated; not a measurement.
{"formula": "RbPb2CeBr8", "space_group": "P2/m", "property": "magnetic ground state among collinear orders", "method": {"name": "r²SCAN+U (U = 1 eV on Ce)", "program": "dft", "known_error": "On oxides and halides of Ce and uranium we have tested it on only two measured magnets, which are too few to give its error."}, "notes": ["The moments are spins alone, and a site's is that within a sphere whose radius is about 0.4 of its atom's shortest bond.", "The values with spin–orbit coupling rest on a further run, with no atom moved and the spins started along c. All the others leave it out. A small change in Ce's spin doesn't show that the coupling matters little.", "The electrons with a U may settle in several states, and this is the lowest that a search found in this cell. The moment on Ce is the spin alone, without the orbital moment, which opposes the spin and is usually larger.", "In our tests on UO₂, CeO₂ and CeF₃, the gap in r²SCAN+U was about 1 to 3 eV too narrow (against the measured gaps in Chen and Kaltsoyannis, J. Phys. Chem. C 126, 11426, 2022; Lukens et al., Chemical Science, 2023; and Itoh et al., Journal of Luminescence, 2009).", "With spin–orbit coupling a gap in r²SCAN+U is usually too narrow, so it needn't be nearer the real one than the gap without."], "caution": "Some of these results are doubtful; see the notes after them.", "values": {"magnetic_order": "ferromagnetic", "kind_of_order_is_decided_in_this_method": false, "net_moment_μB_per_formula_unit": 1.0, "magnetisation_T": 0.025, "site_moments_μB": {"Ce": 1.01}, "with_spin_orbit": {"sizes_of_spin_moments_μB": {"Ce": 1.0}, "net_spin_moment_μB_per_formula_unit": 0.99}, "without_it_on_the_same_k_points": {"sizes_of_spin_moments_μB": {"Ce": 1.01}, "net_spin_moment_μB_per_formula_unit": 1.0}}, "structure": {"cell": {"a": 6.937, "b": 9.351, "c": 7.259, "beta": 90.74}, "sites": [["Rb", "1a", 0, 0, 0], ["Pb", "2l", 0.5, 0.2466, 0.5], ["Ce", "1b", 0, 0.5, 0], ["Br", "2m", 0.2648, 0, 0.6203], ["Br", "2n", 0.2433, 0.5, 0.6667], ["Br", "4o", 0.2527, 0.2802, 0.154]], "relaxed_in": "r²SCAN+U (U = 1 eV on Ce)", "starting_structure": "a calculated one from the Alexandria database"}, "ground_state": {"method": "r²SCAN+U", "program": "dft", "energy_above_hull_meV_per_atom": 50}, "notes_on_the_results": {"notes": ["The lowest orders that were compared lie within 1 meV per magnetic atom of each other, so in this method the crystal would order only below about 10 K, if at all, unless other pairs of spins couple more strongly.", "The magnetic order is undecided, since the lowest states are too close to rank with confidence. One of them has opposed spins and no net moment, and the values are for another.", "This is the lowest state found from nine collinear starts. With the full k-points, and relaxed only where that promised a gain, the best other state, in which the share of Ce–Ce pairs that are opposed is all at 6.94 Å, none at 7.26 Å and none at 9.35 Å, lies within 0.1 meV per Ce of it."]}}